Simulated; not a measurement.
{"formula": "Ti3Ir2Ga", "space_group": "P4/mmm", "property": "relaxed structure and formation energy", "method": {"name": "r²SCAN", "program": "dft", "known_error": "On alloys and other crystals with few anions or none in our tests, it missed measured formation enthalpies by 0.05 eV per atom and volumes by 1.5% on average. Its competing phases and elements may have used any of our builds. Put on one zero, their energies agreed within 0.13 meV per atom in nine of ten, but about one magnetic run in fifty ended in another state."}, "notes": ["A learned potential took the relaxation's first steps, and DFT finished it. No distortion of lower symmetry was looked for, except any that an order of spins or orbitals brings, so the crystal may be unstable against one.", "The values with spin–orbit coupling rest on a further run, with no atom moved and the spins started along c. All the others leave it out.", "The hull is built from a list of measured and predicted phases of these elements, in the same method. Most of those were relaxed by a learned potential and then loosely by DFT, which in a few left the potential's cell as it was.", "In our tests the cohesive energies of 22 transition metals missed by 0.4 eV per atom on average, and a compound carries its elements' errors in proportion.", "The states at the Fermi level are averaged over about 0.1 eV.", "A label such as Ti1 counts that element's sites, in the structure's order.", "The formation energy is relative to ω-Ti (lower in r²SCAN than its usual form), fcc Ir and α-Ga.", "Our list of phases has no other structure of this formula, so none was compared.", "r²SCAN can give a metal moments that are too large, or that the real one lacks, and can choose the wrong order."], "caution": "Some of these results are doubtful; see the notes after them.", "values": {"formation_energy_eV_per_atom": -0.783, "energy_above_hull_meV_per_atom": 40, "cohesive_energy_eV_per_atom": 5.97, "band_gap_eV": 0.0, "states_at_fermi_level_per_eV_per_atom": 0.62, "unenhanced_sommerfeld_coefficient_mJ_per_K2_per_mol_of_atoms": 1.46, "density_g_per_cm3": 10.76, "volume_Å3_per_atom": 15.37, "magnetic_order": "antiferromagnetic", "kind_of_order_is_decided_in_this_method": false, "net_moment_μB_per_formula_unit": 0.0, "formation_energy_with_spin_orbit_eV_per_atom": -0.778, "band_gap_with_spin_orbit_eV": 0.0, "states_at_fermi_level_with_spin_orbit_per_eV_per_atom": 0.62, "dimensions_of_bonding": 3, "is_polar": false, "nearest_neighbours_Å": {"Ti–Ir": 2.65, "Ti–Ga": 2.87}, "neighbours": {"Ti1": "8 Ir at 2.65 Å and 4 Ti at 2.90 Å [cuboctahedron]", "Ti2": "4 Ir at 2.73 Å, 4 Ga at 2.87 Å and 4 Ti at 2.90 Å [cuboctahedron]", "Ir": "8 Ti (4 at 2.65 and 4 at 2.73 Å) and 4 Ir at 2.90 Å [cuboctahedron]", "Ga": "8 Ti at 2.87 Å and 4 Ga at 2.90 Å [cuboctahedron]"}, "shortest_distances_of_other_pairs_Å": {"Ir–Ga": 3.82}, "lowest_mixture_of_other_formulas": [{"formula": "Ti2Ir", "space_group": "I4/mmm", "share_of_atoms": 0.5, "formation_energy_eV_per_atom": -0.781, "structure_is_by_analogy": true}, {"formula": "TiIrGa", "space_group": "P-62m", "share_of_atoms": 0.5, "formation_energy_eV_per_atom": -0.865, "structure_is_from": "Alexandria"}], "energy_above_that_mixture_meV_per_atom": 40}, "structure": {"cell": {"a": 2.897, "c": 10.994}, "sites": [["Ti", "1a", 0, 0, 0], ["Ti", "2g", 0, 0, 0.3171], ["Ir", "2h", 0.5, 0.5, 0.1523], ["Ga", "1d", 0.5, 0.5, 0.5]], "relaxed_in": "r²SCAN", "before_relaxation": {"source": "a calculated one from the Alexandria database", "space_group": "P4/mmm", "cell": {"a": 2.921, "c": 10.922}, "sites": [["Ti", "1a", 0, 0, 0], ["Ti", "2g", 0, 0, 0.3188], ["Ir", "2h", 0.5, 0.5, 0.1553], ["Ga", "1d", 0.5, 0.5, 0.5]]}}, "notes_on_the_results": {"notes": ["The magnetic order is undecided, since the lowest states are too close to rank with confidence."]}, "run_times": {"relaxation_and_ground_state": ["The learned potential PET-MAD, first guess at the structure, which DFT may not use (6 atoms): 12 s on 4 vCPUs (AMD EPYC).", "r²SCAN single point, 9 runs: from 8 s (6 atoms, 484 k-points, light settings) to 26 s (6 atoms, 1,152 k-points, spin-polarised) on 4 vCPUs (AMD EPYC), summing to 2.4 min.", "r²SCAN single point, 6 runs (spin-polarised): from 11 s (12 atoms, 256 k-points, light settings) to 24 s (24 atoms, 128 k-points, light settings) on 16 vCPUs (AMD EPYC), summing to 88 s.", "r²SCAN relaxation, 5 runs (spin-polarised): from 11 s (6 atoms, 392 k-points, 6 steps) to 19 s (12 atoms, 576 k-points, 4 steps) on 16 vCPUs (AMD EPYC), summing to 70 s.", "r²SCAN single point, 4 runs (12 atoms, 256 k-points, spin-polarised, light settings): 45 to 51 s each on 4 vCPUs (AMD EPYC), summing to 3.3 min.", "r²SCAN single point with band energies (12 atoms, 576 k-points, bands at 147 k-points, spin-polarised): 26 s on 16 vCPUs (AMD EPYC).", "r²SCAN single point with density of states (12 atoms, 98 k-points, 784-point k-mesh for the density of states, spin-polarised): 14 s on 16 vCPUs (AMD EPYC).", "r²SCAN+SOC single point with density of states (12 atoms, 98 k-points, 784-point k-mesh for the density of states): 34 s on 16 vCPUs (AMD EPYC).", "Together these used 85 vCPU-minutes."]}}